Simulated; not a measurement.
{"formula": "ScMgRhGa", "space_group": "F-43m", "property": "optical response and colour of a metal", "method": {"name": "r²SCAN", "program": "dft", "known_error": "In our tests on 21 metals, its reflectance near 633 nm missed the measured one by 4 percentage points in the median, but by 19 to 28 in copper, TiN and AuAl₂, and in an earlier test by 38 in VN."}, "notes": ["The spectrum is that of independent particles, without local fields or spin–orbit coupling. The free electrons' damping isn't calculated, but taken as 0.1 eV. The transitions between bands are smeared by 0.1 eV, and their lifetimes, which would smooth peaks and dips, are left out.", "A reflectance is a flat surface's at normal incidence, and the colour is that of its mirror reflection in daylight. They and ε are means over polarisations. The film is free-standing and has that mean ε, and the sunlight is AM1.5G. The sphere is far smaller than the wavelength, and a value for a range is a mean over photon energy. The dip is the lowest clear local minimum from 390 to 750 nm, and its place is only rough.", "The lowest plasmon is taken as the first energy at which ε₁ rises through zero with an ε₂ under 2, or under 5 if that zero is sharp. The strongest peak of energy loss can lie far higher. Over 8 eV ε₁ often grazes zero, so the plasmon can be many eV wide, and another zero could have counted. Its energy hasn't been tested against measurement."], "values": {"unscreened_plasma_energy_of_free_electrons_eV": 5.98, "lowest_plasmon_eV": 13.69, "interband_onset_eV": null, "reflectance_percent": {"450 nm": 39, "550 nm": 38, "633 nm": 40, "650 nm": 49}, "permittivity_at_633_nm": {"ε1": -1.6, "ε2": 5.6}, "dip_in_reflectance": {"wavelength_nm": 600, "reflectance_percent": 33}, "interband_ε2": {"0.5 eV": 50, "0.75 eV": 65, "1 eV": 27, "1.25 eV": 13, "1.5 eV": 7.6, "2 eV": 5.6, "3 eV": 9.0, "5 eV": 8.8}, "plasmonic_quality_−ε1/ε2_at_633_nm": 0.29, "colour_CIELAB": {"L*": 68, "a*": -2, "b*": -1, "C*": 2}, "sunlight_absorbed_by_an_opaque_piece_percent": 37, "daylight_through_a_10_nm_film_percent": 44, "absorption_of_a_small_sphere_in_water_um2_per_um3": {"400 to 700 nm": 23, "700 to 1350 nm": 5.3}, "mean_interband_ε2_from_800_to_2500_nm": 33}, "structure": {"cell": {"a": 6.444}, "sites": [["Sc", "4a", 0, 0, 0], ["Mg", "4b", 0.5, 0.5, 0.5], ["Rh", "4c", 0.25, 0.25, 0.25], ["Ga", "4d", 0.75, 0.75, 0.75]], "relaxed_in": "r²SCAN", "starting_structure": "a calculated one from the Alexandria database"}, "ground_state": {"method": "r²SCAN", "program": "dft", "energy_above_hull_meV_per_atom": 114, "magnetic_order": "none"}, "notes_on_the_results": {"notes": ["The mean ε₁ first rises through zero at 2.02 eV, but with an ε₂ of 6.3 that is too damped to count as a plasmon. The lowest zero that is sharp, or has little loss, is the plasmon at 13.69 eV.", "Up to 8 eV, the mean ε₂ of the transitions between bands has local peaks of 65 at 0.7 eV, 17 at 3.4 eV, 15 at 4.3 eV and 5.7 at 7.2 eV. It is already over 1 at 0.3 eV, the lowest energy that is looked at, so no onset is given. A clear window, in which it stays under 1 just above the plasmon, is looked for only where the plasmon lies under 5 eV.", "Between 0.5 and 5 eV, a small sphere of it in water absorbs with its most prominent peak at 1.90 eV, where its cross-section for each volume is 38 μm² per μm³ and ε is −3.4 + 5.4i. By 5 eV that cross-section has risen further, to 60. The sphere's plasmon needs ε₁ near −3.5 and a small ε₂."]}, "run_times": {"this_property": ["r²SCAN single point with independent-particle optics (4 atoms, 1,024 k-points, 58 bands, k·p interpolation between the k-points): 45 s on 4 vCPUs (Intel Xeon)."]}}